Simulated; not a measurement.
{"formula": "Mg(BH4)2", "space_group": "F222", "property": "spin–orbit splittings at the band edges", "method": {"name": "r²SCAN with spin–orbit coupling", "program": "dft", "known_error": "In our tests on 11 semiconductors with no atom heavier than tellurium, r²SCAN's split-off energies were typically 5% under the measured ones (in Carrier and Wei, arXiv:cond-mat/0403409), while its gaps are usually too narrow, and its spin splittings have had only one test against measurement (Sakano et al., arXiv:1205.3005)."}, "notes": ["The bands, and so the gap, were made self-consistent with spin–orbit coupling, with no atom moved.", "The remaining notes are on the crystal's structure and ground state.", "The gap in r²SCAN is typically 20 to 30% too narrow, by our tests."], "structure": {"cell": {"a": 9.923, "b": 11.491, "c": 11.601}, "sites": [["Mg", "4a", 0, 0, 0], ["Mg", "4c", 0.25, 0.25, 0.25], ["B", "16k", 0.1514, 0.1145, 0.1156], ["H", "16k", 0.0851, 0.177, 0.1795], ["H", "16k", 0.1234, 0.1424, 0.0172], ["H", "16k", 0.1247, 0.0143, 0.141], ["H", "16k", 0.2269, 0.1245, 0.3753]], "relaxed_in": "r²SCAN", "starting_structure": "a calculated one from the Open Quantum Materials Database"}, "values": {"r²SCAN_gap_without_the_coupling_eV": 7.37, "r²SCAN_gap_with_the_coupling_eV": 7.37, "valence_top_at": "Γ", "conduction_bottom_at": "Γ", "valence_spin_splitting_meV": 0, "valence_spin_splitting_coefficient_α_eV_Å": "under 0.05", "conduction_spin_splitting_meV": 0, "conduction_spin_splitting_coefficient_α_eV_Å": "under 0.05"}, "ground_state": {"method": "r²SCAN", "program": "dft", "energy_above_hull_meV_per_atom": 0, "magnetic_order": "none"}, "notes_on_the_results": {"notes": ["Without the coupling, neither edge is a threefold level that lies clear of the other bands, so no split-off energy is given.", "Spins at the valence edge: the band's two branches lie within 1 meV of each other. Near Γ they have no splitting that is linear in k, or one with a coefficient under 0.05 eV Å.", "Spins at the conduction edge: the band's two branches lie within 1 meV of each other. Near Γ they have no splitting that is linear in k, or one with a coefficient under 0.05 eV Å.", "The remaining notes are on the crystal's structure and ground state.", "The crystal's structure is within 0.1 Å of space group I-4m2."]}, "run_times": {"this_property": ["r²SCAN+SOC single point with band energies (22 atoms, 3×3×3 k-mesh, with a search for the band edges over many further k-points): 25 s on 16 vCPUs (Intel Xeon)."]}}